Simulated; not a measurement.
{"formula": "Cs2PuF6", "space_group": "P-3m1", "property": "orbital make-up of the electronic states", "method": {"name": "r²SCAN+U (U = 1 eV on Pu), with Löwdin's projections of the states", "program": "dft", "known_error": "We haven't tested it with a U on an f shell, and without a U another choice of orbitals often changes a share by 10 to 60% of itself, and typically moves a centre by 0.1 eV, or by 0.3 for an early metal's d and 0.7 for a metal's p."}, "notes": ["The DFT code projects the states on free atoms' orbitals, made orthogonal by Löwdin's method, and our own script averages over energy, so counts and shares are approximate.", "A shell's centre is the mean energy of the middle 80% of its filled states, over all its element's atoms, and its marks are the means around their 10% and 90% points. Its count includes its share of the bonds, so a formally empty shell has one too.", "What a shell has below the lowest energy that is counted, as in the 2s bands of N, O and F, is left out, so its count can be short.", "Energies are from the valence-band top, and states are counted down to −12 eV, or −17 for Cs 5p. A shell may have gaps between its marks, so its centre is a mean and needn't be a level. Weight in a distant band can pull a mark far out, and the centre too.", "The U lowers the filled states of the shell that it acts on and raises the empty ones, so these figures depend on its size.", "In reality the 5f states of Pu are much changed by spin–orbit coupling and by correlation, which are left out, so their figures are only a rough guide.", "The shares of the highest filled and the lowest empty state are means over any states that are degenerate with them. Those within 0.3 eV can differ, since a flatter band nearby can outweigh that state.", "The rest of the states lies in shells that aren't named, such as most elements' outer s, or in no orbital, as between the atoms. Most metals' empty p shells aren't projected on, so their neighbours' counts and shares take in part of that weight.", "The empty d shell of Cs isn't projected on, so the other atoms' shares take in part of that weight.", "The d shell of Pu is wide enough to take in part of the neighbours' states, so its weight in the filled states can be too high.", "These states are calculated without spin–orbit coupling, which would split Cs 5p.", "The remaining notes are on the crystal's structure and ground state.", "With spin–orbit coupling a gap in r²SCAN+U is usually too narrow, so it needn't be nearer the real one than the gap without.", "r²SCAN+U can choose the wrong magnetic order, or give one to a crystal that really has none."], "caution": "The crystal's structure or ground state is in some doubt; see the notes after the results.", "structure": {"cell": {"a": 6.622, "c": 4.917}, "sites": [["Cs", "2d", "1/3", "2/3", 0.2955], ["Pu", "1a", 0, 0, 0], ["F", "6i", 0.1602, 0.8398, 0.7685]], "relaxed_in": "r²SCAN+U (U = 1 eV on Pu)", "starting_structure": "a calculated one, made by putting other elements into a structure from the Materials Project or the Crystallography Open Database and relaxing it with the learned potential PET-OMat"}, "values": {"filled_shells": {"Cs 5p": {"electrons_per_atom": 5.9, "centre_eV": -6.12, "lower_mark_eV": -6.4, "upper_mark_eV": -4.9}, "Pu 6d": {"electrons_per_atom": 1.2, "centre_eV": -3.79, "lower_mark_eV": -5.7, "upper_mark_eV": -3.2}, "Pu 5f": {"electrons_per_atom": 4.7, "centre_eV": -1.16, "lower_mark_eV": -3.3, "upper_mark_eV": 0.0}, "F 2p": {"electrons_per_atom": 5.6, "centre_eV": -2.96, "lower_mark_eV": -3.9, "upper_mark_eV": -2.3}}, "shares_within_0.3_eV_of_the_valence_band_top_percent": {"Pu 5f": 78, "F 2p": 20, "the rest": 2}, "shares_within_0.3_eV_of_the_conduction_band_bottom_percent": {"Pu 5f": 91, "F 2p": 7, "the rest": 2}, "shares_of_the_highest_filled_state_percent": {"Pu 5f": 78, "F 2p": 20, "the rest": 2}, "shares_of_the_lowest_empty_state_percent": {"Pu 5f": 91, "F 2p": 7, "the rest": 2}, "other_spins_edge_below_the_valence_band_top_eV": 2.1, "other_spins_edge_above_the_conduction_band_bottom_eV": 0.99, "top_and_bottom_have_opposite_spins": false}, "ground_state": {"method": "r²SCAN+U", "program": "dft", "energy_above_hull_meV_per_atom": 0, "magnetic_order": "ferromagnetic", "kind_of_order_is_decided_in_this_method": false}, "notes_on_the_results": {"notes": ["The highest energy at which Cs 5p holds most of the states is −5.81 eV, and the next band begins 1.65 eV above that.", "The remaining notes are on the crystal's structure and ground state.", "The ground state's moments on plutonium are the spins alone, without the orbital moments that spin–orbit coupling brings. The real moments on plutonium, and their order, may be quite different, or they may vanish.", "The magnetic order is undecided, since the lowest states are too close to rank with confidence.", "An order of the f orbitals strains the crystal by up to 0.5% and shifts atoms by up to 0.04 Å, which is averaged out in the structure that is given.", "The electrons with a U may settle in several states, and this is the lowest that a search found in this cell."]}, "run_times": {"this_property": ["r²SCAN+U single point with density of states (9 atoms, 5×5×5 k-mesh, 1,100-point k-mesh for the density of states, spin-polarised): 72 s on 16 vCPUs (Intel Xeon)."]}}